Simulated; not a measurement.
{"formula": "Sc5HfAu6", "space_group": "Immm", "property": "Bader charges", "method": {"name": "r²SCAN, with Bader's analysis of the density", "program": "our DFT code", "known_error": "In our tests on over 100 crystals, our DFT code's and VASP's mean charges of an element differed by 0.01 e in the median, and by about 0.3 e at most, in perchlorates, where our DFT code's match a calculation with all the electrons."}, "notes": ["A Bader charge is not an oxidation state: in a salt it's usually smaller, and in an alloy it also counts how the atoms share the space.", "Our own script averages the atoms' charges, and gives any maximum of the density on a bond between two like atoms of a non-metal or metalloid to those atoms.", "Electrons between the atoms, as in an electride, count as an atom's unless the density has a maximum there.", "The values leave out spin–orbit coupling."], "structure": {"cell": {"a": 4.782, "b": 6.852, "c": 14.255}, "sites": [["Sc", "2a", 0, 0, 0], ["Sc", "4i", 0, 0, 0.3256], ["Sc", "4j", 0.5, 0, 0.1609], ["Hf", "2d", 0.5, 0, 0.5], ["Au", "4h", 0, 0.2282, 0.5], ["Au", "8l", 0, 0.2659, 0.1654]], "relaxed_in": "r²SCAN", "starting_structure": "a calculated one from the Alexandria database"}, "values": {"mean_charges_e": {"Sc": 1.65, "Hf": 1.8, "Au": -1.68}, "mean_basin_volumes_Å3": {"Sc": 11.1, "Hf": 13.5, "Au": 27.4}}, "ground_state": {"method": "r²SCAN", "program": "our DFT code", "energy_above_hull_meV_per_atom": 29, "magnetic_order": "none"}, "run_times": {"this_property": ["Our DFT code, r²SCAN single point with Bader charges (12 atoms, 432 k-points): 14 s on 16 vCPUs (AMD EPYC)."]}}